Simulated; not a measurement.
{"formula": "Fe5IrPt4", "space_group": "Pmmm", "property": "Bader charges", "method": {"name": "r²SCAN, with Bader's analysis of the density", "program": "our DFT code", "known_error": "In our tests on over 100 crystals, our DFT code's and VASP's mean charges of an element differed by 0.01 e in the median, and by about 0.3 e at most, in perchlorates, where our DFT code's match a calculation with all the electrons."}, "notes": ["A Bader charge is not an oxidation state: in a salt it's usually smaller, and in an alloy it also counts how the atoms share the space.", "Our own script averages the atoms' charges, and gives any maximum of the density on a bond between two like atoms of a non-metal or metalloid to those atoms.", "Electrons between the atoms, as in an electride, count as an atom's unless the density has a maximum there.", "The values leave out spin–orbit coupling.", "The remaining notes are on the crystal's structure and ground state.", "r²SCAN puts the magnetic metals Cr, Fe and Co too low in energy beside many of their compounds, so one that has been made can seem unstable, most of all where that element is among its competing phases.", "r²SCAN can give a metal moments that are too large, or that the real one lacks, and can choose the wrong order."], "values": {"mean_charges_e": {"Fe": 0.81, "Ir": -0.76, "Pt": -0.83}, "mean_basin_volumes_Å3": {"Fe": 9.8, "Ir": 17.3, "Pt": 17.9}}, "structure": {"cell": {"a": 2.779, "b": 3.572, "c": 13.903}, "sites": [["Fe", "1a", 0, 0, 0], ["Fe", "2q", 0, 0, 0.2018], ["Fe", "2q", 0, 0, 0.4048], ["Ir", "1h", 0.5, 0.5, 0.5], ["Pt", "2t", 0.5, 0.5, 0.1004], ["Pt", "2t", 0.5, 0.5, 0.301]], "relaxed_in": "r²SCAN", "starting_structure": "a calculated one from the Alexandria database"}, "ground_state": {"method": "r²SCAN", "program": "our DFT code", "energy_above_hull_meV_per_atom": 12, "magnetic_order": "antiferromagnetic"}, "run_times": {"this_property": ["Our DFT code, r²SCAN single point with Bader charges (20 atoms, 320 k-points, spin-polarised): 53 s on 16 vCPUs (AMD EPYC)."]}}